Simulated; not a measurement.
{"formula": "Fe3Se4", "space_group": "C2/m", "property": "shifts of the vibrations at Γ with pressure", "method": {"name": "harmonic modes at Γ, from force constants by displacements in r²SCAN+rVV10, in cells with 2% less and more volume, with the shape and atoms relaxed, in the same magnetic order", "program": "The DFT code, with our own scripts for the modes and their slopes", "known_error": "In our only test on a metal, Sb, the slope was nearly twice the measured one, while in 14 insulators without moments, half of 62 measured slopes, all under 10 cm⁻¹ per GPa, were met within 0.4."}, "notes": ["A Grüneisen parameter is −d ln ν/d ln V, and a slope is that times the frequency over the bulk modulus, both at zero pressure and 0 K.", "In our tests, two codes' Grüneisen parameters differed by up to 0.15 for lines above 170 cm⁻¹, and mostly by up to 0.4 for those from 90 to 150, and none under 90 was compared. For a line near 90 cm⁻¹ that pressure softens fast, they were −5.9 and −4.4.", "In our tests on 20 non-magnetic metals in r²SCAN, 1.5 times the k-points along each axis changed the highest line's Grüneisen parameter by 3% or less in 18, and by 10 and 14% in the other two.", "The cell's angles change too, so the axes' changes needn't add up to the volume's.", "The k-points can move a metal's low modes far: in our tests a denser mesh raised one by half in one metal, and made a large imaginary one real in another.", "The remaining notes are on the crystal's structure and ground state.", "A real form can lie above another if it is made at high pressure or temperature. DFT can also misrank two forms, as r²SCAN puts rutile above anatase, and hcp Co above bcc.", "r²SCAN+rVV10 can give a metal moments that are too large, or that the real one lacks, and can choose the wrong order."], "caution": "Some of these results are doubtful; see the notes after them.", "structure": {"cell": {"a": 13.027, "b": 3.606, "c": 6.508, "beta": 120.15}, "sites": [["Fe", "2a", 0, 0, 0], ["Fe", "4i", 0.245, 0, 0.287], ["Se", "4i", 0.1157, 0, 0.4573], ["Se", "4i", 0.3679, 0, 0.0361]], "relaxed_in": "r²SCAN+rVV10", "starting_structure": "a measured one from the Crystallography Open Database"}, "values": {"highest_mode_slope_cm-1_per_GPa": 1.1, "highest_mode_gruneisen_parameter": 0.28, "least_gruneisen_parameter_of_modes_from_50_cm-1": -0.1, "modes": [{"frequency_cm-1": 71, "symmetry": "Bu", "allowed_in": "infrared", "gruneisen_parameter": 3.5, "slope_cm-1_per_GPa": 4.2, "kinetic_energy_and_motion": "Se 68%, Fe 32%"}, {"frequency_cm-1": 78, "symmetry": "Bg", "allowed_in": "Raman", "gruneisen_parameter": -0.1, "slope_cm-1_per_GPa": -0.1, "kinetic_energy_and_motion": "Fe 52%, Se 48%"}, {"frequency_cm-1": 96, "symmetry": "Ag", "allowed_in": "Raman", "gruneisen_parameter": 2.2, "slope_cm-1_per_GPa": 3.5, "kinetic_energy_and_motion": "Se 57%, Fe 43%"}, {"frequency_cm-1": 100, "symmetry": "Bu", "allowed_in": "infrared", "gruneisen_parameter": 2.8, "slope_cm-1_per_GPa": 4.8, "kinetic_energy_and_motion": "Fe 77%, Se 23%"}, {"frequency_cm-1": 101, "symmetry": "Au", "allowed_in": "infrared", "gruneisen_parameter": 0.9, "slope_cm-1_per_GPa": 1.6, "kinetic_energy_and_motion": "Se 60%, Fe 40%"}, {"frequency_cm-1": 104, "symmetry": "Ag", "allowed_in": "Raman", "gruneisen_parameter": 1.2, "slope_cm-1_per_GPa": 2.1, "kinetic_energy_and_motion": "Se 66%, Fe 34%"}, {"frequency_cm-1": 138, "symmetry": "Bg", "allowed_in": "Raman", "gruneisen_parameter": 1.7, "slope_cm-1_per_GPa": 4.0, "kinetic_energy_and_motion": "Se 100%"}, {"frequency_cm-1": 154, "symmetry": "Au", "allowed_in": "infrared", "gruneisen_parameter": 2.0, "slope_cm-1_per_GPa": 5.2, "kinetic_energy_and_motion": "Fe 65%, Se 35%; stretches Fe–Se"}, {"frequency_cm-1": 157, "symmetry": "Ag", "allowed_in": "Raman", "gruneisen_parameter": 0.8, "slope_cm-1_per_GPa": 2.1, "kinetic_energy_and_motion": "Se 81%, Fe 19%"}, {"frequency_cm-1": 165, "symmetry": "Bu", "allowed_in": "infrared", "gruneisen_parameter": 1.5, "slope_cm-1_per_GPa": 4.2, "kinetic_energy_and_motion": "Fe 82%, Se 18%; stretches Fe–Se"}, {"frequency_cm-1": 171, "symmetry": "Au", "allowed_in": "infrared", "gruneisen_parameter": 1.0, "slope_cm-1_per_GPa": 2.9, "kinetic_energy_and_motion": "Fe 61%, Se 39%; stretches Fe–Se"}, {"frequency_cm-1": 176, "symmetry": "Ag", "allowed_in": "Raman", "gruneisen_parameter": 1.04, "slope_cm-1_per_GPa": 3.1, "kinetic_energy_and_motion": "Se 77%, Fe 23%"}, {"frequency_cm-1": 176, "symmetry": "Bg", "allowed_in": "Raman", "gruneisen_parameter": 1.33, "slope_cm-1_per_GPa": 4.0, "kinetic_energy_and_motion": "Se 52%, Fe 48%; stretches Fe–Se"}, {"frequency_cm-1": 191, "symmetry": "Bu", "allowed_in": "infrared", "gruneisen_parameter": 1.12, "slope_cm-1_per_GPa": 3.6, "kinetic_energy_and_motion": "Se 77%, Fe 23%"}, {"frequency_cm-1": 211, "symmetry": "Ag", "allowed_in": "Raman", "gruneisen_parameter": 1.12, "slope_cm-1_per_GPa": 4.0, "kinetic_energy_and_motion": "Se 69%, Fe 31%; stretches Fe–Se"}, {"frequency_cm-1": 214, "symmetry": "Bu", "allowed_in": "infrared", "gruneisen_parameter": 1.32, "slope_cm-1_per_GPa": 4.8, "kinetic_energy_and_motion": "Fe 54%, Se 46%; stretches Fe–Se"}, {"frequency_cm-1": 223, "symmetry": "Ag", "allowed_in": "Raman", "gruneisen_parameter": 0.63, "slope_cm-1_per_GPa": 2.4, "kinetic_energy_and_motion": "Fe 50%, Se 50%; stretches Fe–Se"}, {"frequency_cm-1": 232, "symmetry": "Bu", "allowed_in": "infrared", "gruneisen_parameter": 0.28, "slope_cm-1_per_GPa": 1.1, "kinetic_energy_and_motion": "Fe 62%, Se 38%; stretches Fe–Se"}], "bulk_modulus_GPa": 59, "percent_change_of_axes_for_1_percent_of_volume": {"a": 0.5, "b": 0.22, "c": 0.44}}, "ground_state": {"method": "r²SCAN+rVV10", "program": "dft", "energy_above_hull_meV_per_atom": 57, "magnetic_order": "antiferromagnetic"}, "notes_on_the_results": {"notes": ["If it's really a metal, free electrons largely hide the infrared lines.", "A separate calculation of its harmonic spectrum, by frozen waves, found no imaginary mode at its own wavevectors.", "The remaining notes are on the crystal's structure and ground state.", "Its volume ends 7% larger than in the measured structure from which it began, which is beyond the usual error.", "Another structure of this formula, one built by analogy with a form of Co₃Se₄, in space group Fd-3m, lies 20 meV per atom below the crystal.", "The ground state's bands, in r²SCAN+rVV10, touch or overlap only slightly, and that functional can close a real gap."]}, "run_times": {"this_property": ["r²SCAN+rVV10 relaxation in a fixed cell, 9 runs (14 atoms, 336 k-points, spin-polarised): from 25 s (2 steps) to 2.6 min (5 steps) on 16 vCPUs, summing to 12 min.", "r²SCAN+rVV10 finite-difference Γ-point phonons with their ground state, 3 runs (14 atoms, 336 k-points, spin-polarised): 85 min to 1.7 h each on 16 vCPUs (Intel Xeon), summing to 4.8 h.", "Together these used 80 vCPU-hours."]}}